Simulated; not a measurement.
{"formula": "YPd4Zn2Al", "space_group": "R-3m", "property": "plasma frequency and Fermi velocity", "method": {"name": "r²SCAN", "program": "The DFT code and BoltzTraP2 26.3.1", "known_error": "In our tests on 28 metals, its plasma frequencies missed the measured ones by 13% in the median and were mostly too high, most of all in the magnets Fe and FeSn, at 1.7 and 2.6 times the measured."}, "notes": ["BoltzTraP2 interpolated the bands from 438 irreducible k-points. The sums over the Fermi surface are at 300 K, without spin–orbit coupling. The plasma frequency is Drude's, unscreened. All electrons are taken to have one mean free path λ, which isn't calculated. Correlations that make electrons heavier are left out."], "structure": {"cell": {"a": 4.418, "c": 22.653}, "sites": [["Y", "3a", 0, 0, 0], ["Pd", "6c", 0, 0, 0.131], ["Pd", "6c", 0, 0, 0.392], ["Zn", "6c", 0, 0, 0.248], ["Al", "3b", 0, 0, 0.5]], "relaxed_in": "r²SCAN", "starting_structure": "a calculated one from the Alexandria database"}, "values": {"plasma_frequency_eV": 6.03, "rms_fermi_velocity_1e5_m_per_s": 7.83, "resistivity_times_mean_free_path_1e-16_ohm_m2": 10.9, "lowest_plasma_frequency_eV": 4.88, "highest_plasma_frequency_eV": 6.53, "resistivity_times_mean_free_path_along_best_axis_1e-16_ohm_m2": 9.47, "resistivity_times_mean_free_path_along_worst_axis_1e-16_ohm_m2": 15.5}, "ground_state": {"method": "r²SCAN", "program": "dft", "energy_above_hull_meV_per_atom": 63, "magnetic_order": "none"}, "notes_on_the_results": {"notes": ["The plasma frequency is 6.53 eV in the ab plane and 4.88 along c, with a root mean square of 6.03. On their own k-mesh, these sums have 0.36 states per eV and atom at the Fermi level.", "The resistivity times λ is 9.47 × 10⁻¹⁶ Ω m² in the ab plane and 15.5 along c, with a harmonic mean of 10.9."]}, "run_times": {"this_property": ["r²SCAN single point with band energies, 2 runs (8 atoms, 392 k-points): 13 s (bands at 66 k-points) and 20 s (bands at 169 k-points) on 4 vCPUs (AMD EPYC).", "r²SCAN single point with band energies, 3 runs (8 atoms, 392 k-points): from 11 s to 14 s (both of those: bands at 320 k-points) on 16 vCPUs (AMD EPYC), summing to 38 s.", "BoltzTraP2, band interpolation and Boltzmann transport, 3 runs (8 atoms, 4 bands): from 10 s (438 irreducible k-points) to 12 s (169 irreducible k-points) on 4 vCPUs (AMD EPYC), summing to 33 s.", "Together these used 15 vCPU-minutes."]}}